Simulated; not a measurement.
{"material": "amorphous SiO₂/largely crystalline HfO₂ with an oxide layer of 75% Nb and 25% Ga", "family": "dipole layers between amorphous silica and largely crystalline hafnia", "design": {"dopant": "Ga", "codopant": "Nb", "share": 75}, "added_cations_1e14_per_cm2": {"Ga": 1.81, "Nb": 5.44}, "method": "Learned potentials made this structure. NEP89 quenched the two films, and PET-MAD relaxed them, and then, with every mass set to 25 u, melted the middle of the stack at 5000 K, held it at 3200 K for 4.5 ps, cooled it to 1400 K in 9 ps and then to 100 K, and relaxed it. r²SCAN at 500 eV (PAW, Γ point, dipole correction) then relaxed it for up to 12 steps, towards 0.12 eV/Å. Atoms tagged 0 stayed where the potentials put them, and those tagged 2 moved as one body. The undoped stacks' and crystalline oxides' values were calculated beforehand in the DFT code, with the same PAW files. A threshold shift is the vacuum step of a blank, which is the same stack with a layer of HfO₂, less this stack's.", "check_against_measurements": "This method missed its check: for six elements, differences between mean shifts were 0.32 V off, where 0.25 was allowed and predicting no change gives 0.44. That supports a large change's direction, and not its size. The other quantities are unchecked. No measured shift was compared for Ga. No measured shift was compared for Nb.", "limits": "There is no silicon channel, gate metal or fixed charge, and the layer was put at the interface by hand. The potentials have no explicit long-range electrostatics. PET-MAD's energies favour large dipoles more than r²SCAN's do, so it probably exaggerates differences between layers. The slab's free faces can set its gap. The melt's height is fixed by an assumed volume for each oxide, which the added thickness mostly repeats.", "note": "This is one small glass. Its step scatters from glass to glass by 0.6 to 1.2 V, depending on the layer, so only the mean of many is a prediction. A state's shares are as the DFT code divides it among the atoms, and another division would give other shares.", "zero_of_the_shifts": "The blank only adds HfO₂ to HfO₂, which should shift nothing, yet its vacuum step lies 0.26 ± 0.05 V from that of the stack with no layer, for an unknown cause. So the zero of these shifts is unsure by about that much, and those from the blank were mostly more negative than the measured ones. This layer's mean shift is negative from the blank and positive from the stack with no layer, so the calculation doesn't show which way it moves a threshold.", "threshold_shift_of_all_cells_V": {"mean": -0.053, "standard_error": 0.064, "cells": 125, "mean_from_the_stack_with_no_layer": 0.201}, "r2SCAN": {"vacuum_step_hafnia_less_silica_eV": -0.487, "slab_gap_eV": 3.347, "highest_filled_state_shares": {"O": 0.95, "Si": 0.0, "Hf": 0.04, "Ga": 0.0, "Nb": 0.01}, "lowest_empty_state_shares": {"O": 0.32, "Si": 0.0, "Hf": 0.02, "Ga": 0.0, "Nb": 0.66}, "threshold_shift_V": -1.006, "largest_force_left_eV_per_angstrom": 0.118, "dopants": {"Ga": {"effective_coordination_number": 3.66, "oxygen_bond_angstrom": 1.837, "share_of_its_oxygens_on_Si": 0.86, "share_of_its_oxygens_on_Hf": 0.0}, "Nb": {"effective_coordination_number": 4.74, "oxygen_bond_angstrom": 1.93, "share_of_its_oxygens_on_Si": 0.17, "share_of_its_oxygens_on_Hf": 0.58}}, "Si_O_Si_bridges": 43, "oxygens_on_one_Si": 10, "O_O_bonds": 0}, "HSE06_on_that_structure": {"vacuum_step_hafnia_less_silica_eV": -0.583, "slab_gap_eV": 4.435}, "structure_from_the_learned_potentials": {"cell_angstrom": [10.5, 10.5, 30.0], "elements": "O Si Si O O Si Si O O Si O O Si O O O O O Si O O O O O O O O O Si O O Si O O O Si Si O O O Si O O O Si O O Si O O Si Si Si O Si O O O O Si O O Si Si Si O Si Si O O O O Hf Hf O Hf Hf O O O Hf Hf O O O O O O O O O O Hf O O O Hf Hf Hf O O O O O O Hf O Hf O O O O O O O O O Hf Hf Hf O O O Hf O O O Hf O O Hf Hf Hf O O Hf O O Hf O O Hf O Hf Ga O Ga Nb O O Nb O O O O Nb O O O Nb O O O O Nb O O Nb O O", "tags": "10001011111010010011000010101010111011110000100001011100011010100010011012111211221212221212222112122111222112121122222121111112121121222211112211111111111111111111111111", "positions_angstrom": [[10.261, 10.081, 10.565], [2.773, 7.508, 6.331], [5.548, 6.995, 7.135], [3.584, 1.217, 8.076], [3.004, 4.503, 12.204], [3.217, 6.475, 8.841], [10.471, 6.589, 10.307], [6.109, 4.077, 10.937], [3.487, 0.156, 10.557], [4.056, 0.145, 12.086], [7.735, 2.633, 9.412], [2.497, 7.604, 7.93], [6.197, 3.228, 9.586], [8.548, 8.969, 6.173], [0.393, 4.509, 6.909], [8.326, 9.652, 12.278], [6.854, 7.806, 7.647], [10.115, 5.268, 9.272], [3.743, 1.482, 9.637], [3.065, 9.78, 13.023], [9.142, 8.653, 8.743], [6.147, 5.694, 6.373], [2.276, 0.732, 5.943], [8.913, 0.657, 7.71], [10.454, 3.806, 13.786], [10.33, 0.14, 5.566], [2.797, 2.653, 10.277], [8.212, 4.478, 7.617], [2.811, 2.924, 11.884], [4.796, 1.503, 5.793], [0.382, 6.277, 14.751], [2.027, 4.667, 6.863], [3.191, 6.546, 10.451], [4.455, 2.83, 16.297], [5.268, 1.927, 9.948], [0.05, 9.358, 9.164], [6.876, 4.372, 14.839], [4.139, 1.901, 12.43], [5.621, 10.174, 12.048], [0.487, 8.9, 12.765], [6.69, 4.342, 7.074], [7.545, 0.778, 5.45], [4.416, 7.71, 6.179], [2.776, 3.269, 6.453], [7.161, 0.112, 11.663], [5.593, 3.934, 8.216], [2.401, 5.958, 5.895], [9.656, 5.201, 7.725], [9.346, 6.672, 7.114], [7.257, 1.604, 12.448], [8.824, 0.057, 6.178], [2.434, 6.01, 11.782], [9.736, 8.988, 11.744], [0.757, 7.877, 9.647], [1.202, 10.078, 6.271], [2.55, 5.073, 8.351], [4.798, 6.534, 8.495], [9.368, 7.466, 11.203], [4.362, 10.055, 15.915], [6.364, 1.635, 6.206], [6.192, 4.982, 16.156], [6.475, 1.238, 7.789], [0.684, 2.355, 13.947], [3.366, 1.736, 6.56], [7.773, 1.135, 8.772], [0.888, 9.844, 7.861], [1.947, 8.595, 13.461], [8.456, 7.984, 7.439], [6.737, 3.186, 5.962], [2.566, 7.176, 12.906], [7.471, 0.173, 10.06], [1.851, 8.677, 5.677], [4.374, 3.288, 20.356], [4.56, 2.218, 24.125], [2.616, 3.103, 18.769], [7.969, 3.433, 20.481], [1.113, 8.399, 20.392], [2.809, 1.069, 24.549], [8.324, 1.711, 19.552], [0.577, 1.793, 19.658], [2.806, 10.135, 23.021], [6.312, 10.134, 23.02], [5.743, 3.983, 13.78], [4.559, 3.47, 22.543], [4.089, 6.977, 15.893], [6.312, 8.761, 24.49], [9.81, 8.76, 24.501], [8.07, 8.722, 22.538], [6.332, 4.724, 20.912], [2.807, 6.322, 24.55], [4.89, 6.794, 18.213], [4.56, 0.746, 22.734], [9.807, 4.88, 23.026], [8.059, 5.998, 22.73], [6.31, 1.069, 24.548], [2.871, 9.872, 20.864], [8.044, 8.395, 20.404], [4.559, 7.468, 24.122], [9.726, 5.885, 18.805], [1.051, 8.722, 22.538], [8.062, 3.472, 22.541], [9.697, 9.813, 20.858], [6.379, 0.704, 17.354], [9.33, 0.599, 17.111], [1.058, 0.749, 22.732], [2.806, 4.881, 23.028], [4.558, 5.996, 22.735], [1.278, 3.617, 20.371], [2.905, 4.684, 20.932], [6.311, 3.51, 24.496], [7.971, 7.088, 18.85], [8.061, 0.749, 22.729], [9.932, 7.257, 20.39], [0.655, 4.495, 18.614], [1.058, 3.471, 22.546], [2.805, 8.761, 24.489], [6.309, 6.32, 24.548], [8.061, 2.216, 24.123], [6.309, 4.882, 23.025], [4.394, 5.131, 16.9], [4.56, 8.721, 22.538], [6.169, 7.359, 20.593], [4.399, 9.326, 18.569], [6.491, 0.728, 19.424], [9.493, 6.067, 16.769], [5.016, 4.342, 18.68], [9.817, 4.446, 20.849], [8.061, 7.468, 24.121], [1.644, 8.55, 15.067], [9.805, 3.508, 24.499], [9.794, 0.379, 19.066], [2.474, 0.869, 19.438], [1.056, 7.469, 24.122], [2.819, 2.095, 20.982], [9.806, 6.316, 24.55], [9.809, 10.13, 23.023], [9.809, 1.065, 24.55], [1.057, 5.997, 22.734], [4.396, 8.387, 20.39], [8.029, 5.454, 14.38], [6.193, 2.279, 20.66], [6.399, 5.864, 19.219], [2.809, 3.511, 24.501], [1.058, 2.215, 24.128], [5.882, 2.956, 12.35], [4.534, 1.416, 19.001], [8.298, 1.612, 14.132], [7.921, 10.011, 16.543], [10.023, 1.244, 13.866], [8.036, 4.591, 18.859], [0.294, 7.604, 16.187], [1.589, 2.202, 12.591], [10.277, 3.575, 16.459], [0.725, 7.388, 17.992], [2.752, 7.341, 20.31], [4.808, 8.385, 16.835], [1.074, 9.839, 18.976], [7.891, 3.102, 15.085], [9.338, 8.704, 16.041], [1.573, 3.225, 17.029], [7.499, 0.168, 14.908], [0.882, 5.807, 11.391], [2.449, 4.703, 16.454], [6.299, 9.856, 20.856], [4.396, 1.172, 16.963], [2.506, 1.126, 17.351], [6.617, 8.464, 16.588], [9.683, 4.888, 15.151], [1.637, 2.326, 15.251], [7.988, 9.72, 18.839]]}, "structure_after_r2SCAN": {"cell_angstrom": [10.5, 10.5, 30.0], "elements": "O Si Si O O Si Si O O Si O O Si O O O O O Si O O O O O O O O O Si O O Si O O O Si Si O O O Si O O O Si O O Si O O Si Si Si O Si O O O O Si O O Si Si Si O Si Si O O O O Hf Hf O Hf Hf O O O Hf Hf O O O O O O O O O O Hf O O O Hf Hf Hf O O O O O O Hf O Hf O O O O O O O O O Hf Hf Hf O O O Hf O O O Hf O O Hf Hf Hf O O Hf O O Hf O O Hf O Hf Ga O Ga Nb O O Nb O O O O Nb O O O Nb O O O O Nb O O Nb O O", "tags": "10001011111010010011000010101010111011110000100001011100011010100010011012111211221212221212222112122111222112121122222121111112121121222211112211111111111111111111111111", "positions_angstrom": [[10.282, 10.093, 10.556], [2.773, 7.508, 6.331], [5.548, 6.995, 7.135], [3.584, 1.217, 8.076], [3.03, 4.518, 12.2], [3.217, 6.475, 8.841], [10.476, 6.59, 10.315], [6.111, 4.084, 10.926], [3.519, 0.168, 10.547], [4.091, 0.164, 12.076], [7.747, 2.641, 9.393], [2.497, 7.604, 7.93], [6.21, 3.231, 9.583], [8.548, 8.969, 6.173], [0.393, 4.509, 6.909], [8.363, 9.68, 12.275], [6.854, 7.806, 7.647], [10.115, 5.268, 9.272], [3.774, 1.492, 9.634], [3.104, 9.79, 12.997], [9.142, 8.653, 8.743], [6.147, 5.694, 6.373], [2.276, 0.732, 5.943], [8.913, 0.657, 7.71], [10.473, 3.864, 13.667], [10.33, 0.14, 5.566], [2.851, 2.685, 10.253], [8.212, 4.478, 7.617], [2.845, 2.943, 11.862], [4.796, 1.503, 5.793], [0.378, 6.351, 14.648], [2.027, 4.667, 6.863], [3.194, 6.548, 10.442], [4.497, 2.911, 16.166], [5.302, 1.918, 9.932], [0.05, 9.358, 9.164], [6.912, 4.448, 14.783], [4.172, 1.919, 12.409], [5.657, 10.207, 12.04], [0.53, 8.922, 12.741], [6.69, 4.342, 7.074], [7.545, 0.778, 5.45], [4.416, 7.71, 6.179], [2.776, 3.269, 6.453], [7.198, 0.141, 11.668], [5.593, 3.934, 8.216], [2.401, 5.958, 5.895], [9.656, 5.201, 7.725], [9.346, 6.672, 7.114], [7.306, 1.648, 12.406], [8.824, 0.057, 6.178], [2.447, 6.018, 11.782], [9.764, 9.004, 11.747], [0.756, 7.873, 9.639], [1.202, 10.078, 6.271], [2.55, 5.073, 8.351], [4.798, 6.534, 8.495], [9.387, 7.478, 11.214], [4.386, 10.147, 15.808], [6.364, 1.635, 6.206], [6.248, 5.06, 16.108], [6.475, 1.238, 7.789], [0.722, 2.429, 13.879], [3.366, 1.736, 6.56], [7.773, 1.135, 8.772], [0.888, 9.844, 7.861], [1.985, 8.615, 13.44], [8.456, 7.984, 7.439], [6.737, 3.186, 5.962], [2.591, 7.192, 12.887], [7.49, 0.179, 10.058], [1.851, 8.677, 5.677], [4.397, 3.401, 20.244], [4.588, 2.322, 24.019], [2.674, 3.218, 18.672], [7.985, 3.527, 20.379], [1.144, 8.5, 20.292], [2.837, 1.173, 24.443], [8.361, 1.794, 19.481], [0.623, 1.9, 19.492], [2.835, 10.239, 22.916], [6.34, 10.238, 22.914], [5.768, 4.024, 13.747], [4.588, 3.574, 22.437], [4.15, 7.061, 15.765], [6.34, 8.865, 24.384], [9.838, 8.864, 24.395], [8.099, 8.826, 22.432], [6.373, 4.84, 20.805], [2.835, 6.426, 24.444], [4.924, 6.888, 18.084], [4.588, 0.85, 22.628], [9.835, 4.984, 22.92], [8.087, 6.102, 22.624], [6.339, 1.173, 24.442], [2.902, 9.977, 20.761], [8.084, 8.494, 20.301], [4.587, 7.572, 24.016], [9.754, 5.956, 18.734], [1.079, 8.826, 22.432], [8.09, 3.576, 22.435], [9.733, 9.919, 20.745], [6.414, 0.798, 17.255], [9.342, 0.713, 17.005], [1.087, 0.853, 22.627], [2.834, 4.985, 22.922], [4.586, 6.1, 22.629], [1.306, 3.706, 20.273], [2.923, 4.788, 20.821], [6.339, 3.614, 24.39], [8.026, 7.181, 18.758], [8.09, 0.853, 22.624], [9.968, 7.356, 20.309], [0.674, 4.555, 18.498], [1.086, 3.575, 22.44], [2.833, 8.865, 24.384], [6.337, 6.424, 24.443], [8.09, 2.32, 24.018], [6.337, 4.986, 22.919], [4.425, 5.232, 16.799], [4.588, 8.825, 22.432], [6.202, 7.47, 20.469], [4.451, 9.42, 18.465], [6.517, 0.828, 19.321], [9.518, 6.121, 16.685], [5.04, 4.453, 18.587], [9.841, 4.547, 20.731], [8.089, 7.572, 24.015], [1.692, 8.586, 15.039], [9.833, 3.612, 24.394], [9.832, 0.484, 18.953], [2.513, 0.961, 19.327], [1.084, 7.573, 24.017], [2.837, 2.197, 20.866], [9.834, 6.42, 24.444], [9.838, 10.234, 22.918], [9.837, 1.169, 24.445], [1.085, 6.101, 22.628], [4.43, 8.501, 20.297], [8.044, 5.525, 14.283], [6.213, 2.39, 20.536], [6.435, 5.967, 19.105], [2.837, 3.615, 24.395], [1.086, 2.319, 24.022], [5.915, 2.971, 12.344], [4.558, 1.506, 18.886], [8.365, 1.686, 14.106], [7.949, 10.098, 16.468], [10.08, 1.29, 13.859], [8.054, 4.673, 18.756], [0.304, 7.649, 16.128], [1.609, 2.209, 12.518], [10.324, 3.645, 16.34], [0.744, 7.448, 17.929], [2.791, 7.457, 20.206], [4.838, 8.477, 16.725], [1.105, 9.934, 18.864], [7.942, 3.187, 15.032], [9.373, 8.782, 15.996], [1.623, 3.319, 16.948], [7.514, 0.247, 14.822], [0.899, 5.805, 11.383], [2.48, 4.812, 16.378], [6.324, 9.966, 20.752], [4.426, 1.266, 16.852], [2.531, 1.245, 17.241], [6.645, 8.551, 16.494], [9.706, 4.944, 15.053], [1.722, 2.454, 15.145], [8.018, 9.813, 18.726]]}, "run_times": ["melt and quench of 2 cells with the learned potential PET-MAD, 64 runs (170 atoms): 2,083 to 6,668 s each on 4 vCPUs (AMD EPYC, Intel Xeon).", "r²SCAN relaxation, 128 runs (170 atoms): 102 to 1,479 s each on 16 vCPUs (AMD EPYC, Intel Xeon).", "HSE06 single point, 4 runs (170 atoms): 487 to 857 s each on 16 vCPUs (AMD EPYC, Intel Xeon)."]}